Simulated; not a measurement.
{"formula": "Yb2IrIn8", "space_group": "P4/mmm", "property": "electric field gradients and quadrupole couplings", "method": {"name": "r²SCAN", "program": "dft", "known_error": "These runs use's own PAW data, which differ from the ground state's."}, "notes": ["The gradients are for atoms at rest. Vzz is the tensor's principal value of largest size. A coupling is the size of eQVzz/h, for the isotope's tabulated quadrupole moment Q (Stone, IAEA, INDC(NDS)-0833, 2021). A site's number counts its element's sites in the structure's order.", "Spin–orbit coupling is left out, which can move the gradients at and beside Yb, Ir and In. In our tests it moved some heavy elements' by next to nothing, and Bi's in Bi₂Se₃ by over half.", "The remaining notes are on the crystal's structure and ground state.", "r²SCAN binds trivalent Yb too weakly, by about 0.6 eV for each Yb atom beyond its usual error, and divalent YbCl₂ by 0.4, in our tests against measurement. It also puts Yb's filled 4f levels too high, which narrows the gap of a compound of divalent Yb or closes it."], "caution": "Some of these results are doubtful; see the notes after them.", "structure": {"cell": {"a": 4.617, "c": 12.083}, "sites": [["Yb", "2g", 0, 0, 0.3077], ["Ir", "1a", 0, 0, 0], ["In", "2e", 0, 0.5, 0.5], ["In", "2h", 0.5, 0.5, 0.3079], ["In", "4i", 0, 0.5, 0.124]], "relaxed_in": "r²SCAN", "starting_structure": "a calculated one from the Materials Project"}, "values": {"sites": {"Yb": {"Vzz_1e21_V_per_m2": null}, "Ir": {"Vzz_1e21_V_per_m2": 0.5, "asymmetry": 0.0, "Vzz_axis": "along c", "isotope": "191Ir", "quadrupole_coupling_size_MHz": 9.81, "highest_NQR_line_MHz": 4.91}, "In1": {"Vzz_1e21_V_per_m2": 8.98, "asymmetry": 0.17, "isotope": "115In", "quadrupole_coupling_size_MHz": 168, "highest_NQR_line_MHz": 27.9}, "In2": {"Vzz_1e21_V_per_m2": 7.98, "asymmetry": 0.0, "isotope": "115In", "quadrupole_coupling_size_MHz": 149, "highest_NQR_line_MHz": 24.8}, "In3": {"Vzz_1e21_V_per_m2": 21.2, "asymmetry": 0.48, "isotope": "115In", "quadrupole_coupling_size_MHz": 396, "highest_NQR_line_MHz": 64.7}}}, "ground_state": {"method": "r²SCAN", "program": "dft", "energy_above_hull_meV_per_atom": 1, "magnetic_order": "none"}, "notes_on_the_results": {"notes": ["In 10²¹ V/m², Vzz comes out as +0.09 (asymmetry 0.00) at Yb. That isn't given as a value, since the f shell may be partly filled, and this calculation can't be relied on for which of its orbitals are filled.", "At Ir, a coarser mesh of k-points changes the gradient by 7%.", "By Löwdin's projections in the DFT code, Ir's d orbitals hold 8.23 electrons, and dxy + dx²−y² − (dxz + dyz)/2 − dz² is 0.00, with z along the axis of Vzz. These counts move charge from anions to cations, so they compare only between sites with like neighbours, and to about 0.03 electron. A positive imbalance makes Vzz more positive, but uneven p orbitals, which aren't counted, often outweigh it.", "The gradient at Ir is less sure than the known error says.", "At In1, In2 and In3, a coarser mesh of k-points may change the gradient by up to a quarter, or by 0.04 × 10²¹ V/m² where it is small.", "The remaining notes are on the crystal's structure and ground state.", "Spin–orbit coupling takes the ground state's density of states at the Fermi level from 0.37 to 0.51 per eV per atom."]}, "run_times": {"this_property": ["r²SCAN single point with electric field gradients (11 atoms, 726 k-points): 60 s on 4 vCPUs (Intel Xeon).", "r²SCAN single point with electric field gradients on a coarser k-mesh as a check (11 atoms, 324 k-points): 60 s on 4 vCPUs (Intel Xeon).", "r²SCAN single point (11 atoms, 324 k-points): 67 s on 4 vCPUs (AMD EPYC).", "Together these used 12 vCPU-minutes."]}}